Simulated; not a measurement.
{"formula": "Zr2CoZn3", "space_group": "R-3m", "property": "electric field gradients and quadrupole couplings", "method": {"name": "r²SCAN", "program": "dft", "known_error": "In our tests on 74 crystals, none a known magnet or with a U, 83 quadrupole couplings lay typically 10% from the measured ones, but small ones can be far off, and in four salts with nearly degenerate d orbitals Fe's Mössbauer splittings were mostly 1.6 to 3 times too large."}, "notes": ["The gradients are for atoms at rest. Vzz is the tensor's principal value of largest size. A coupling is the size of eQVzz/h, for the isotope's tabulated quadrupole moment Q (Stone, IAEA, INDC(NDS)-0833, 2021).", "The gradients are those of the magnetic state, whose order, uneven filling of the orbitals or slight distortion can give a site a gradient or an asymmetry that the structure's symmetry forbids. Where it makes a site's atoms differ, the largest is given. An NQR line leaves out the hyperfine field of that order, which would split it.", "The remaining notes are on the crystal's structure and ground state.", "r²SCAN puts the magnetic metals Cr, Fe and Co too low in energy beside many of their compounds, so one that has been made can seem unstable, most of all where that element is among its competing phases.", "r²SCAN can give a metal moments that are too large, or that the real one lacks, and can choose the wrong order."], "caution": "Some of these results are doubtful; see the notes after them.", "structure": {"cell": {"a": 5.111, "c": 12.718}, "sites": [["Zr", "6c", 0, 0, 0.3744], ["Co", "3a", 0, 0, 0], ["Zn", "9d", 0.5, 0, 0.5]], "relaxed_in": "r²SCAN", "starting_structure": "a calculated one from the Alexandria database"}, "values": {"sites": {"Zr": {"Vzz_1e21_V_per_m2": 2.0, "asymmetry": 0.0, "isotope": "91Zr", "quadrupole_coupling_size_MHz": 8.5, "highest_NQR_line_MHz": 2.55}, "Co": {"Vzz_1e21_V_per_m2": 3.14, "asymmetry": 0.0, "Vzz_axis": "along c", "isotope": "59Co", "quadrupole_coupling_size_MHz": 31.9, "highest_NQR_line_MHz": 6.84}, "Zn": {"Vzz_1e21_V_per_m2": 3.54, "asymmetry": 0.72, "isotope": "67Zn", "quadrupole_coupling_size_MHz": 10.4, "highest_NQR_line_MHz": 2.9}}}, "ground_state": {"method": "r²SCAN", "program": "dft", "energy_above_hull_meV_per_atom": 48, "magnetic_order": "ferrimagnetic"}, "notes_on_the_results": {"notes": ["By Löwdin's projections, Co's d orbitals hold 7.78 electrons, and dxy + dx²−y² − (dxz + dyz)/2 − dz² is +0.01, with z along the axis of Vzz. These counts move charge from anions to cations, so they compare only between sites with like neighbours, and to about 0.03 electron. A positive imbalance makes Vzz more positive, but uneven p orbitals, which aren't counted, often outweigh it.", "At Zr and Zn, a coarser mesh of k-points may change the gradient by up to a quarter, or by 0.04 × 10²¹ V/m² where it is small."]}, "run_times": {"this_property": ["r²SCAN single point with electric field gradients, 2 runs (6 atoms, spin-polarised): 40 s (2,000 k-points) and 83 s (16×16×16 k-mesh) on 16 vCPUs (Intel Xeon).", "r²SCAN single point (6 atoms, 1,024 k-points, spin-polarised): 1.8 min on 4 vCPUs (Intel Xeon).", "Together these used 40 vCPU-minutes."]}}